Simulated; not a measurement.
{"formula": "Co4In", "space_group": "I4/m", "property": "orbital make-up of the electronic states", "method": {"name": "r²SCAN, with Löwdin's projections of the states", "program": "our DFT code", "known_error": "In our tests on 61 crystals, our DFT code and VASP agreed within 0.05 eV on a centre and 1 point on a share nine times in ten, but another choice of orbitals often changes a share by 10 to 60% of itself, and typically moves a centre by 0.1 eV, or by 0.3 for an early metal's d and 0.7 for a metal's p."}, "notes": ["Our DFT code projects the states on free atoms' orbitals, made orthogonal by Löwdin's method, and our own script averages over energy, so counts and shares are approximate.", "A shell's centre is the mean energy of the middle 80% of its filled states, over all its element's atoms, and its marks are the means around their 10% and 90% points. Its count includes its share of the bonds, so a formally empty shell has one too.", "Energies are from the Fermi level, and states are counted down to −12 eV, or −17 for In 5s and In 5p. A shell may have gaps between its marks, so its centre is a mean and needn't be a level. Weight in a distant band can pull a mark far out, and the centre too.", "Densities of states are of both spins, and are converged to about 5%, except beside narrow peaks and in dips. Those at the Fermi level are averaged over about 0.1 eV, so beside a steep edge they take in its tail.", "The rest of the states lies in shells that aren't named, such as most elements' outer s, or in no orbital, as between the atoms. Most metals' empty p shells aren't projected on, so their neighbours' counts and shares take in part of that weight.", "These states are calculated without spin–orbit coupling, which would split In 5p.", "The remaining notes are on the crystal's structure and ground state.", "r²SCAN puts the magnetic metals Cr, Fe and Co too low in energy beside many of their compounds, so one that has been made can seem unstable, most of all where that element is among its competing phases.", "r²SCAN can give a metal moments that are too large, or that the real one lacks, and can choose the wrong order."], "values": {"filled_shells": {"Co 3d": {"electrons_per_atom": 7.8, "centre_eV": -2.54, "lower_mark_eV": -4.4, "upper_mark_eV": -0.7}, "In 5s": {"electrons_per_atom": 1.3, "centre_eV": -7.13, "lower_mark_eV": -9.3, "upper_mark_eV": -2.9}, "In 5p": {"electrons_per_atom": 2.8, "centre_eV": -4.01, "lower_mark_eV": -6.9, "upper_mark_eV": -1.2}}, "states_at_the_fermi_level_per_eV_per_atom": 0.71, "mean_states_per_eV_per_atom_in_ranges_from_the_fermi_level": {"−1.5 to 0 eV": 1.07, "−0.3 to 0 eV": 0.79, "0 to 0.3 eV": 0.58, "0 to 1.5 eV": 0.93}, "shares_at_the_fermi_level_percent": {"Co 3d": 85, "In 5p": 7, "In 5s": 2, "the rest": 7}, "states_at_the_fermi_level_per_eV_per_atom_of_its_element": {"Co 3d": 0.75, "In 5s": 0.053, "In 5p": 0.24}}, "structure": {"cell": {"a": 5.865, "c": 3.699}, "sites": [["Co", "8h", 0.1874, 0.4105, 0], ["In", "2a", 0, 0, 0]], "relaxed_in": "r²SCAN", "starting_structure": "a calculated one from the Alexandria database"}, "ground_state": {"method": "r²SCAN", "program": "our DFT code", "energy_above_hull_meV_per_atom": 179, "magnetic_order": "ferromagnetic"}, "notes_on_the_results": {"notes": ["Within 1.5 eV of the Fermi level the density of states, per eV and atom and averaged over about 0.1 eV, is highest (1.75) at the lower end of that range. Within 1.5 eV of the Fermi level it is lowest (0.55) at +0.20 eV."]}, "run_times": {"this_property": ["Our DFT code, r²SCAN single point with density of states (5 atoms, 11×11×11 k-mesh, 21×21×21 k-mesh for the density of states, spin-polarised): 60 s on 16 vCPUs (Intel Xeon)."]}}